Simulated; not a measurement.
{"step": "C2* → 2 C*", "face": "δ-Ni₂Si(100)", "about": "Part of a network of reactions for the thermal atomic layer deposition of Ni2Si on itself. The slab was cut from the crystal at rev-vdW-DF2's lattice (a = 5.016, b = 3.715, c = 7.040 Å), and is 6.9 Å thick, with its lowest 44% of atoms held and Ni outermost. In rev-vdW-DF2 it had the lowest surface energy, by only 1 to 3%, of 57 endings of 9 low-index faces that aren't polar, each in its smallest cell, at chemical potentials midway between those of the film's equilibria with its two neighbouring solids. In rev-vdW-DF2's tests of this slab with Cl, CO and an adatom, a finer k-mesh than the energies' moved an energy of adsorption by up to 0.007 eV (0.5%), a wider cell (where the site was the same) by 0.009 eV (0.7%), and more held layers by 0.07 eV (5.0%), where the percentages are of those energies' mean size. The film is taken to be this form of the crystal, though it may grow in another, or be amorphous.", "method": "Plane-wave PAW DFT in our DFT code. rev-vdW-DF2 made the structures and vibrations, from starts that learned potentials proposed, and r²SCAN+rVV10, optB88-vdW and RPBE are single points on those structures. optB88-vdW is close kin to rev-vdW-DF2, so their agreement shows little, and RPBE has no dispersion, so it binds large fragments too weakly. A star marks what is adsorbed. Each fragment is alone in its cell on a clean face, where a film that grows is crowded and rough. Energies are electronic, with no zero-point energy unless they say so. The slab is Ni48Si24, with its lowest 32 atoms held, in a cell of 1.05 nm² by 20 Å, with a dipole correction. Its k-mesh is 2×2 shifted for structures and 3×3 for energies, which are extrapolated from a Gaussian smearing of 0.2 eV. Each energy had a search for lower electronic states. rev-vdW-DF2's also tested for a magnet, and the other methods have spin only where it found one. Wavenumbers are with the slab held still, so by the reduced mass the stretch of a bond to one of its atoms is too low, by up to about half where that atom is much the lighter. Reactants and products are each at their lowest found, and apart, from runs that aren't among those timed here. Atoms count as bonded within 1.22 times the sum of their covalent radii plus 0.1 Å, and hollows of different stacking aren't told apart.", "search": "The learned potential PET-MAD began 18 scans and 40 guesses with the bonds half made, and refined the lowest, which it also tried at 24 other places. Another learned potential climbed from 32 copies of the lowest tops. DFT tried 1 of the lowest paths, and a lower one may exist. Moves between sites and conformers are taken to be faster than the step. One calculator jumped between all these structures, which is the likely cause of any warning on its trajectory's energy.", "known_errors": ["Against 15 barriers of small molecules on Ru, Rh, Ir and NiAl, derived from measurements (three are those of functionals that match molecular beams, one of them RPBE), the mean absolute error was 0.41 eV (46% of the mean size) in rev-vdW-DF2, 0.50 (55%) in r²SCAN+rVV10, 0.35 (39%) in optB88-vdW and 0.16 (18%) in RPBE. On average rev-vdW-DF2 put the 7 from the gas 0.56 eV (77%) too low, the 5 splittings on the surface 0.29 eV (31%) too low and the 3 recombinations 0.28 eV (22%) too high. In rev-vdW-DF2, 29 differences between them of over 0.2 eV (0.87 on average) were 58% off, and 86% had the right sign. So rev-vdW-DF2 missed our pass mark (0.2 eV and 25%, with differences under 50% off and 85% right in sign). RPBE met it. Trends between faces are barely tested. No measured case had a halogen, a precursor or a large ligand, or was on Mo or a silicide.", "No measured case had B, Si, P, a bare cluster or a C–C scission, and the error in an energy of formation grows with each atom.", "A random 162 steps were searched again on PET-MAD alone, about three times as hard and from another seed. In rev-vdW-DF2 its top was over 0.1 eV lower (about 14% of a typical barrier) in 24, and that much higher in 11. Only 10 of the lower ones were converged saddles that lead to the products, and those were at most 0.5 eV lower.", "As a test of the program alone, VASP made r²SCAN+rVV10 single points on the same structures for 1099 steps of smaller fragments without spin. Its barriers differed from our DFT code's by a mean 0.004 eV (0.6% of their mean size), and by at most 0.03."], "outcome": "The top is a saddle that was converged on DFT's forces, with a negative curvature along its mode. DFT relaxations from its two sides gave the structures before and after it. Those could stop at 0.05 eV/Å, so either may be a shelf and no true minimum.", "top_above_the_reactants_eV": {"rev-vdW-DF2": 2.22, "r²SCAN+rVV10": 2.3, "optB88-vdW": 2.26, "RPBE": 2.25, "range": "0.08 eV, 4% of their mean size (0.08 eV without RPBE)"}, "reaction_energy_eV": {"rev-vdW-DF2": 1.12, "r²SCAN+rVV10": 0.98, "optB88-vdW": 1.23, "RPBE": 1.25, "range": "0.27 eV, 24% of their mean size (0.25 eV without RPBE)", "signs": "agree"}, "rates": {"about": "By transition-state theory, at kT/h over the highest in free energy of the top and the two sides, with no tunnelling, diffusion or count of equivalent paths. Where two fragments meet, a constant is per site, and is to be multiplied by both coverages. The adsorbate's atoms vibrate harmonically on a rigid slab, with imaginary modes and those under 50 cm⁻¹ raised to that, which understates the entropy of what is loosely bound.", "°C": [200, 300, 400], "forward": {"rev-vdW-DF2_zero_point_change_to_the_top_eV": -0.05, "rev-vdW-DF2_prefactor_over_the_top_at_300_°C_per_s": "7.5e+12", "log10_rate_constant_per_s": {"rev-vdW-DF2": [-10.2, -6.2, -3.3], "r²SCAN+rVV10": [-11.1, -6.9, -3.9], "optB88-vdW": [-10.7, -6.5, -3.6], "RPBE": [-10.6, -6.5, -3.5], "range": [0.9, 0.7, 0.6], "range_without_RPBE": [0.9, 0.7, 0.6]}}, "backward": {"rev-vdW-DF2_zero_point_change_to_the_top_eV": -0.03, "rev-vdW-DF2_prefactor_over_the_top_at_300_°C_per_s": "8.7e+12", "log10_rate_constant_per_s": {"rev-vdW-DF2": [1.5, 3.5, 5.0], "r²SCAN+rVV10": [-0.9, 1.6, 3.3], "optB88-vdW": [2.2, 4.1, 5.4], "RPBE": [2.6, 4.4, 5.7], "range": [3.5, 2.8, 2.4], "range_without_RPBE": [3.1, 2.5, 2.1]}}}, "in_rev-vdW-DF2": {"apart": {"C2*": "C to 2 Ni and 1 Si (×2)", "C*": "C to 3 Ni and 1 Si"}, "along_the_path": {"before": {"eV_against_the_top_on_the_structures_mesh": -1.3, "parting_C1–C2_Å": 1.36, "bonded": "C to 3 Ni and 1 Si; C to 2 Ni and 1 Si"}, "top": {"eV_against_the_top_on_the_structures_mesh": 0.0, "parting_C1–C2_Å": 2.2, "bonded": "C to 3 Ni and 1 Si; C to 2 Ni and 1 Si"}, "after": {"eV_against_the_top_on_the_structures_mesh": -0.19, "parting_C1–C2_Å": 3.02, "bonded": "C to 3 Ni and 1 Si (×2)"}}, "at_the_top": {"bonds_to_the_slab_Å": {"C1–Ni(s)": [1.81, 1.81, 2.04], "C1–Si(s)": [2.06], "C2–Ni(s)": [1.84, 1.84], "C2–Si(s)": [1.98]}, "bader_charge_e": -1.67, "bader_charges_e": {"C1": -0.79, "C2": -0.88}, "work_function_eV": {"clean": 4.95, "with_it": 5.18}, "d_band_centre_of_the_bonded_atoms_when_clean_eV": -1.57, "largest_move_of_a_slab_atom_Å": 0.81, "wavenumbers_cm-1": "284i 238 384 446 645 698", "structure_Å": "C1 0.00 0.00 0.33; C2 1.51 1.59 0.18; Ni(s) -0.88 -0.92 -1.27; Si(s) 0.73 0.77 -1.44; Ni(s) 1.13 -1.39 0.05; Ni(s) -1.45 1.05 0.05; Ni(s) 0.34 2.90 -0.37; Ni(s) 2.88 0.50 -0.37"}}, "notes_on_the_results": {"doubts": ["The top moves an atom of the slab by 0.81 Å, so it doesn't simply lie on the face as that was cut."]}, "run_times": ["a search for a fragment's poses with the learned potential PET-MAD (74 atoms): 129 s on 16 vCPUs (AMD EPYC).", "a search for a step's saddles with the learned potential PET-MAD (74 atoms): 506 s on 16 vCPUs (AMD EPYC).", "rev-vdW-DF2 search for a saddle and its ends in our DFT code, with the learned potential PET-MAD choosing the steps (74 atoms): 320 s on 16 vCPUs (AMD EPYC).", "rev-vdW-DF2 relaxation of a slab in our DFT code (72 atoms): 23 s on 16 vCPUs (AMD EPYC).", "rev-vdW-DF2 single point on a slab in our DFT code, with a search for lower electronic states, 3 runs (72 to 74 atoms): 23 to 330 s each on 16 vCPUs (AMD EPYC).", "r²SCAN+rVV10 single point on a slab in our DFT code, with a search for lower electronic states, 2 runs (72 to 74 atoms): 119 to 132 s each on 16 vCPUs (AMD EPYC).", "optB88-vdW single point on a slab in our DFT code, with a search for lower electronic states, 2 runs (72 to 74 atoms): 31 to 36 s each on 16 vCPUs (AMD EPYC).", "RPBE single point on a slab in our DFT code, with a search for lower electronic states, 2 runs (72 to 74 atoms): 31 to 34 s each on 16 vCPUs (AMD EPYC).", "searches for saddles and their ends with a learned potential, and not DFT (74 atoms): 31 s on one shared H100.", "rev-vdW-DF2 force constants of an adsorbate by finite differences in our DFT code (74 atoms): 191 s on 16 vCPUs (AMD EPYC)."]}